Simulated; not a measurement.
{"formula": "Ag0.5Cu0.5GaO2", "space_group": "R-3m", "property": "random alloy", "of": {"alloy": "Ag1-xCuxGaO2", "x": 0.5}, "method": {"name": "r²SCAN on a special quasirandom cell of 120 atoms, at 0 K and without the entropy of mixing; the gap is HSE06's without spin–orbit coupling, self-consistent on one k-point, plus what a dense mesh adds in the end members, and with degenerate band edges averaged", "program": "The DFT code, and icet 4.0 for the arrangement", "known_error": "In our tests on 80 compounds of Cu or Ag, HSE06 missed the measured gap by 0.35 eV on average, and was usually too narrow; in 15 alloys, mostly of tetrahedral semiconductors, its bowing was 0.2 eV off on average."}, "notes": ["The distances are means over each shared site's 2 nearest atoms.", "The formation energy is relative to fcc Cu, fcc Ag, α-Ga and O₂ molecules.", "r²SCAN binds monovalent Cu in oxides too weakly against divalent Cu and the metal, by about 0.1 eV for each Cu atom in our test against measurement. So it makes Cu₂O unstable against CuO and Cu, though the real one is stable.", "Coordinates of k are in the reciprocal axes of the conventional cell."], "values": {"band_gap_eV": 2.14, "band_gap_with_spin_orbit_eV": 2.13, "gap_type": "indirect", "valence_top_at": "zone-boundary point k = (0, 0.5, 1)", "conduction_bottom_at": "Γ", "least_direct_gap_at_the_points_calculated_eV": 4.3, "bowing_at_this_x_eV": 0.47, "end_members_gaps_in_this_structure_eV": {"AgGaO2": 2.02, "CuGaO2": 2.45}, "mixing_energy_meV_per_atom": 12.9, "interaction_parameter_eV_per_shared_site": 0.206, "formation_energy_eV_per_atom": -1.453, "density_g_per_cm3": 6.81, "volume_Å3_per_atom": 11.42, "volume_above_vegards_law_percent": -0.1, "mean_nearest_neighbour_distances_Å": {"Ag–O": 2.06, "Cu–O": 1.89}}, "structure": {"cell": {"a": 2.973, "c": 17.898}, "sites": [[{"Ag": 0.5, "Cu": 0.5}, "3a", 0, 0, 0], ["Ga", "3b", 0, 0, 0.5], ["O", "6c", 0, 0, 0.1104]], "relaxed_in": "r²SCAN", "starting_structure": "one between the relaxed AgGaO2 and CuGaO2, both begun in the structure of AgGaO2, which is a calculated one from the Open Quantum Materials Database"}, "ground_state": {"method": "r²SCAN", "program": "dft", "energy_above_hull_meV_per_atom": 44}, "notes_on_the_results": {"notes": ["Among measured and predicted phases the hull is of Ga2O3 (C2/m), CuO (C2/c) and Ag, and lies 31 meV per atom below the end members in this structure, from which the mixing energy is taken.", "The structure is the supercell's average, in AgGaO2's symmetry, and the atoms lie up to 0.17 Å from its sites. A learned potential took the relaxation's first steps, and DFT finished it."]}, "run_times": {"this_property": ["r²SCAN single point, 6 runs: from 3 s (4 atoms, 200 k-points, light settings) to 6 s (4 atoms, 240 k-points) on 4 vCPUs, summing to 28 s.", "r²SCAN relaxation (4 atoms, 256 k-points, 6 steps): 5 s on 4 vCPUs (Intel Xeon 6975P-C).", "r²SCAN single point with band energies, 2 runs (4 atoms, 256 k-points): 6 s (bands at 150 k-points) and 6 s (bands at 21 k-points) on 4 vCPUs (AMD EPYC).", "The learned potential PET-MAD, first guess at the structure, which DFT may not use (4 atoms): 11 s on 4 vCPUs (AMD EPYC).", "r²SCAN single point, 3 runs (4 atoms): from 3 s (240 k-points) to 4 s (1,323 k-points) on 4 vCPUs (AMD EPYC), summing to 11 s.", "r²SCAN relaxation (4 atoms, 256 k-points, 5 steps): 5 s on 4 vCPUs (AMD EPYC).", "r²SCAN relaxation (120 atoms, 2×2×2 k-mesh, 4 steps): 47 s on 16 vCPUs (AMD EPYC).", "r²SCAN single point with band energies, 4 runs (4 atoms): from 2 s (30 k-points, bands at 4 k-points) to 3 s (256 k-points, bands at 25 k-points) on 4 vCPUs (AMD EPYC), summing to 10 s.", "r²SCAN single point with band energies (120 atoms, 1 k-point, bands at 16 k-points): 60 s on 16 vCPUs (AMD EPYC).", "The learned potential PET-MAD, relaxations of the shaken end members, with the choice of their supercell (120 atoms): 56 s on 4 vCPUs (AMD EPYC).", "HSE06 single point with band energies, 4 runs (4 atoms, bands at 4 k-points): from 6 s to 12 s (both of those: 30 k-points) on 16 vCPUs, summing to 39 s.", "icet and the learned potential PET-MAD, search for a special quasirandom structure, and its relaxation to start DFT from (120 atoms): 42 s on 4 vCPUs (AMD EPYC).", "r²SCAN+SOC single point with band energies, 2 runs (4 atoms, 30 k-points, bands at 4 k-points): 3 s each on 4 vCPUs (AMD EPYC).", "HSE06 single point with unfolded bands (120 atoms, 1 k-point, bands at 4 k-points): 97 min on 16 vCPUs (Intel Xeon).", "Together these used 27 vCPU-hours.", "Its runs, timed or not, include those on its pure end members."]}}